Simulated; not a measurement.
{"step": "Rh(CH3C(O)CC(CH3)O)(acac)* → Rh(acac)* + CH3C(O)CC(CH3)O*", "abbreviations": {"acac": "acetylacetonate, C5H7O2"}, "face": "RhAl(110)", "about": "Part of a network of reactions for the thermal atomic layer deposition of RhAl on itself. The slab was cut from the crystal at rev-vdW-DF2's lattice (a = 2.990 Å), and is 6.4 Å thick, with its lowest 50% of atoms held and Al and Rh outermost. In rev-vdW-DF2 it had the lowest surface energy of 8 endings of 5 low-index faces that aren't polar, each in its smallest cell, at chemical potentials midway between those of the film's equilibria with its two neighbouring solids. In rev-vdW-DF2's tests of this slab with Cl, CO and an adatom, a finer k-mesh than the energies' moved an energy of adsorption by up to 0.04 eV (2.3%), a wider cell (where the site was the same) by 0.009 eV (0.5%), and more held layers by 0.06 eV (3.7%), where the percentages are of those energies' mean size.", "method": "Plane-wave PAW DFT in our DFT code. rev-vdW-DF2 made the structures and vibrations, from starts that learned potentials proposed, and r²SCAN+rVV10, optB88-vdW and RPBE are single points on those structures. optB88-vdW is close kin to rev-vdW-DF2, so their agreement shows little, and RPBE has no dispersion, so it binds large fragments too weakly. A star marks what is adsorbed. Each fragment is alone in its cell on a clean face, where a film that grows is crowded and rough. Energies are electronic, with no zero-point energy unless they say so. The slab is Al56Rh56, with its lowest 56 atoms held, in a cell of 1.77 nm² by 25 Å, with a dipole correction. Its k-mesh is 2×2 shifted for structures and 2×2 shifted for energies, which are extrapolated from a Gaussian smearing of 0.2 eV. Each energy had a search for lower electronic states. rev-vdW-DF2's also tested for a magnet, and the other methods have spin only where it found one. Wavenumbers are with the slab held still, so by the reduced mass the stretch of a bond to one of its atoms is too low, by up to about half where that atom is much the lighter. Reactants and products are each at their lowest found, and apart, from runs that aren't among those timed here. Atoms count as bonded within 1.22 times the sum of their covalent radii plus 0.1 Å, and hollows of different stacking aren't told apart.", "search": "The learned potential PET-MAD began 32 scans, and refined the lowest, which it also tried at 24 other places. Another learned potential climbed from 32 copies of the lowest tops. DFT tried 3 of the lowest paths, and a lower one may exist. Moves between sites and conformers are taken to be faster than the step. One calculator jumped between all these structures, which is the likely cause of any warning on its trajectory's energy.", "known_errors": ["Against 15 barriers of small molecules on Ru, Rh, Ir and NiAl, derived from measurements (three are those of functionals that match molecular beams, one of them RPBE), the mean absolute error was 0.41 eV (46% of the mean size) in rev-vdW-DF2, 0.50 (55%) in r²SCAN+rVV10, 0.35 (39%) in optB88-vdW and 0.16 (18%) in RPBE. On average rev-vdW-DF2 put the 7 from the gas 0.56 eV (77%) too low, the 5 splittings on the surface 0.29 eV (31%) too low and the 3 recombinations 0.28 eV (22%) too high. In rev-vdW-DF2, 29 differences between them of over 0.2 eV (0.87 on average) were 58% off, and 86% had the right sign. So rev-vdW-DF2 missed our pass mark (0.2 eV and 25%, with differences under 50% off and 85% right in sign). RPBE met it. Trends between faces are barely tested. No measured case had a halogen, a precursor or a large ligand, or was on Mo or a silicide.", "In all 26 whole reactions that were checked against tabulated enthalpies (of metal halides, carbonyls and RuO₄), all four methods put the way from the gaseous precursor to the film too far uphill, by a mean 1.6 to 1.9 eV a molecule (47% to 57% of the mean size). Their spread doesn't show this error, and how it's shared among the steps is unknown.", "A random 162 steps were searched again on PET-MAD alone, about three times as hard and from another seed. In rev-vdW-DF2 its top was over 0.1 eV lower (about 14% of a typical barrier) in 24, and that much higher in 11. Only 10 of the lower ones were converged saddles that lead to the products, and those were at most 0.5 eV lower.", "As a test of the program alone, VASP made r²SCAN+rVV10 single points on the same structures for 1099 steps of smaller fragments without spin. Its barriers differed from our DFT code's by a mean 0.004 eV (0.6% of their mean size), and by at most 0.03."], "outcome": "The top is a saddle that was converged on DFT's forces, with a negative curvature along its mode. DFT relaxations from its two sides gave the structures before and after it. Those could stop at 0.05 eV/Å, so either may be a shelf and no true minimum.", "top_above_the_reactants_eV": {"rev-vdW-DF2": 0.54, "r²SCAN+rVV10": 0.51, "optB88-vdW": 0.55, "RPBE": 0.65, "range": "0.14 eV, 25% of their mean size (0.04 eV without RPBE)"}, "reaction_energy_eV": {"rev-vdW-DF2": -0.26, "r²SCAN+rVV10": -0.27, "optB88-vdW": -0.25, "RPBE": 0.06, "range": "0.33 eV, 157% of their mean size (0.02 eV without RPBE)", "signs": "differ, but only by RPBE's"}, "rates": {"about": "By transition-state theory, at kT/h over the highest in free energy of the top and the two sides, with no tunnelling, diffusion or count of equivalent paths. Where two fragments meet, a constant is per site, and is to be multiplied by both coverages. The adsorbate's atoms vibrate harmonically on a rigid slab, with imaginary modes and those under 50 cm⁻¹ raised to that, which understates the entropy of what is loosely bound.", "°C": [200, 300, 400], "forward": {"rev-vdW-DF2_zero_point_change_to_the_top_eV": -0.03, "rev-vdW-DF2_prefactor_over_the_top_at_300_°C_per_s": "2.1e+13", "log10_rate_constant_per_s": {"rev-vdW-DF2": [7.8, 8.8, 9.5], "r²SCAN+rVV10": [8.1, 9.1, 9.8], "optB88-vdW": [7.7, 8.7, 9.5], "RPBE": [6.6, 7.9, 8.7], "range": [1.5, 1.2, 1.1], "range_without_RPBE": [0.4, 0.4, 0.3]}}, "backward": {"rev-vdW-DF2_zero_point_change_to_the_top_eV": 0.03, "rev-vdW-DF2_prefactor_over_the_top_at_300_°C_per_s": "6.3e+12", "log10_rate_constant_per_s": {"rev-vdW-DF2": [4.0, 5.5, 6.6], "r²SCAN+rVV10": [4.2, 5.7, 6.8], "optB88-vdW": [4.0, 5.5, 6.6], "RPBE": [6.1, 7.3, 8.1], "range": [2.1, 1.8, 1.5], "range_without_RPBE": [0.2, 0.2, 0.2]}}}, "in_rev-vdW-DF2": {"apart": {"Rh(CH3C(O)CC(CH3)O)(acac)*": "Rh to 2 Al and 1 Rh; O to 1 Al (×2); O to 1 Al and 1 Rh; C to 1 Rh", "Rh(acac)*": "Rh to 2 Al and 2 Rh; O to 1 Al; O to 1 Al and 1 Rh", "CH3C(O)CC(CH3)O*": "O to 1 Al (×2); C to 2 Rh"}, "along_the_path": {"before": {"eV_against_the_top_on_the_structures_mesh": -0.2, "parting_Rh1–C22_Å": 2.16, "bonded": "Rh to 2 Al and 2 Rh; C to 1 Rh (×2); O to 1 Rh; O to 1 Al"}, "top": {"eV_against_the_top_on_the_structures_mesh": 0.0, "parting_Rh1–C22_Å": 2.87, "bonded": "Rh to 2 Al and 2 Rh; C to 1 Rh (×2); O to 1 Rh; O to 1 Al"}, "after": {"eV_against_the_top_on_the_structures_mesh": -0.04, "parting_Rh1–C22_Å": 3.33, "bonded": "Rh to 2 Al and 2 Rh; C to 1 Rh; O to 1 Rh; C to 1 Al and 1 Rh; O to 1 Al"}}, "at_the_top": {"bonds_to_the_slab_Å": {"Rh1–Al(s)": [2.32, 2.41], "Rh1–Rh(s)": [2.78, 2.81], "C8–Rh(s)": [2.4], "O21–Rh(s)": [2.15], "C22–Rh(s)": [2.13], "O28–Al(s)": [1.83]}, "own_bonds_Å": {"C2–C6": 1.51, "Rh1–O7": 2.28, "C6–O7": 1.26, "C6–C8": 1.46, "C8–C10": 1.45, "C10–C11": 1.51, "Rh1–O15": 2.1, "C10–O15": 1.26, "C16–C20": 1.52, "C20–O21": 1.27, "C20–C22": 1.45, "C22–C23": 1.41, "C23–C24": 1.5, "C23–O28": 1.31}, "bader_charge_e": -2.14, "bader_charges_e": {"Rh1": -0.49, "C2": -0.01, "C6": 0.83, "O7": -1.11, "C8": -0.14, "C10": 0.81, "C11": -0.0, "O15": -1.09, "C16": 0.01, "C20": 0.76, "O21": -1.1, "C22": -0.34, "C23": 0.68, "C24": 0.02, "O28": -1.31}, "work_function_eV": {"clean": 5.02, "with_it": 4.2}, "d_band_centre_of_the_bonded_atoms_when_clean_eV": -1.62, "largest_move_of_a_slab_atom_Å": 0.17, "wavenumbers_cm-1": "48i 50 58 65 82 90 103 106 111 129 135 138 154 162 166 168 175 189 215 217 231 236 255 295 301 385 387 419 494 514 531 542 566 599 607 625 648 809 817 892 918 947 976 985 985 988 994 1000 1005 1009 1154 1195 1242 1294 1330 1333 1335 1342 1356 1375 1396 1403 1406 1416 1420 1421 1433 1441 1449 1476 1532 2930 2932 2942 2943 2995 2998 3003 3009 3029 3034 3043 3058 3065", "structure_Å": "Rh1 0.00 0.00 1.68; C2 3.49 2.31 3.30; H3 3.42 2.40 4.40; H4 4.25 1.55 3.06; H5 3.80 3.29 2.90; C6 2.14 1.89 2.77; O7 1.87 0.66 2.81; C8 1.21 2.94 2.36; H9 1.59 3.94 2.61; C10 -0.17 2.74 2.76; C11 -0.92 3.90 3.36; H12 -2.00 3.80 3.18; H13 -0.57 4.87 2.96; H14 -0.75 3.90 4.45; O15 -0.77 1.63 2.76; C16 -0.45 -2.30 3.99; H17 -0.58 -3.18 4.64; H18 -1.40 -1.75 4.00; H19 0.35 -1.66 4.39; C20 -0.20 -2.75 2.56; O21 -1.24 -3.23 2.00; C22 1.08 -2.65 1.90; C23 2.30 -2.79 2.59; C24 2.46 -3.19 4.03; H25 3.38 -3.79 4.12; H26 2.61 -2.28 4.65; H27 1.61 -3.74 4.43; O28 3.44 -2.66 1.97; Al(s) 1.24 0.72 -0.14; Al(s) -1.37 -1.03 -0.01; Rh(s) 1.08 -1.89 -0.10; Rh(s) -1.32 1.59 -0.17; Rh(s) 1.16 3.30 -0.01; Rh(s) -1.27 -3.64 -0.12; Al(s) 3.62 -2.73 0.15"}}, "notes": ["Whatever has over nine atoms other than H is in a wider cell than the rest. Each energy is taken against its own cell's clean slab."], "run_times": ["a search for a fragment's poses with the learned potential PET-MAD (140 atoms): 1,184 s on 16 vCPUs (AMD EPYC).", "a search for a step's saddles with the learned potential PET-MAD (140 atoms): 2,053 s on 16 vCPUs (AMD EPYC).", "rev-vdW-DF2 search for a saddle and its ends in our DFT code, with the learned potential PET-MAD choosing the steps (140 atoms): 1,846 s on 16 vCPUs (AMD EPYC).", "rev-vdW-DF2 relaxation of a slab in our DFT code (112 atoms): 67 s on 16 vCPUs (AMD EPYC).", "rev-vdW-DF2 single point on a slab in our DFT code, with a search for lower electronic states, 3 runs (112 to 140 atoms): 44 to 496 s each on 16 vCPUs (AMD EPYC).", "r²SCAN+rVV10 single point on a slab in our DFT code, with a search for lower electronic states, 2 runs (112 to 140 atoms): 182 to 207 s each on 16 vCPUs (AMD EPYC).", "optB88-vdW single point on a slab in our DFT code, with a search for lower electronic states, 2 runs (112 to 140 atoms): 58 to 178 s each on 16 vCPUs (AMD EPYC, Intel Xeon).", "RPBE single point on a slab in our DFT code, with a search for lower electronic states, 2 runs (112 to 140 atoms): 38 to 45 s each on 16 vCPUs (AMD EPYC).", "searches for saddles and their ends with a learned potential, and not DFT (140 atoms): 17 s on one shared H100.", "rev-vdW-DF2 force constants of an adsorbate by finite differences in our DFT code, 5 runs (140 atoms): 813 to 3,291 s each on 16 vCPUs (AMD EPYC, Intel Xeon)."]}